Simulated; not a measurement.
{"series": "A free film of a compound in the phase polar orthorhombic (Pca2₁) with (100) faces, 6 layers of cations thick, in a 1×2 cell, at its crystal's own lattice, bare, doped with 1 × (1 Zn for the host's cation and 1 O vacancy) in the cell", "what_changes": "the compound", "about": "These values are gathered from the members' own records, and the series may have further members that aren't given here. A pair of members is compared in the methods that have both. The methods disagree on it if two put it in opposite orders, each by more than any stated margin, and it's otherwise too close to tell if one is within that margin. Signs are counted likewise. A percentage is null where the mean size is within the margin. Agreement between methods doesn't show that they're right.", "quantities": [{"quantity": "the segregation energy from the middle to the top layer, in eV for each atom of the first-named dopant", "methods_and_checks": ["Single points, in VASP unless another code is named, on r²SCAN+rVV10 structures that the learned potential PET-MAD searched, at 0 K with static nuclei. One-shot HSE06 is HSE06's energy and levels on r²SCAN+rVV10's orbitals, without self-consistency. Each member is in the lowest form that was found to keep its phase and its dopants' depth, and their sites in those needn't be alike. r²SCAN+rVV10's segregation energies, against 4 estimated from annealed surfaces (Y in ZrO2 and Al2O3, Ca in MgO and Mg in Al2O3): 143% off on average (our mark is 50%), and 3 are too large in size; 4 of 4 have the right sign. This missed our marks. Their trends across dopants, and the solution energies, are unchecked. A search with twice the effort, from another seed, found a lower form, by over 0.05 eV a cell, in 3 of 35 of the dopants' depths that keep their phase. The largest gain was 1.05 eV a cell, or 70% of their mean solution energy."], "members": [{"member": "ZrO2", "note": "Its record lists doubts. With the dopants in the middle, the bonds of a face's layer change by 0.31 Å, though the film passes our mark, so the values that count from it include that rearrangement.", "r²SCAN+rVV10": -1.686, "r²SCAN": -1.575, "PBEsol": -1.611, "LDA": -1.857, "one-shot HSE06": -1.606}, {"member": "Hf0.5Zr0.5O2", "note": "Its record lists doubts. With the dopants in the middle, the bonds of a face's layer change by 0.40 Å, though the film passes our mark, so the values that count from it include that rearrangement.", "r²SCAN+rVV10": -1.676, "r²SCAN": -1.539, "PBEsol": -1.557, "LDA": -1.757, "one-shot HSE06": -1.506}], "agreement": {"margin": 0.03, "all methods": {"on_each_member's_sign": {"agree": 2, "disagree": 0}, "on_each_pair's_order": {"agree": 0, "disagree": 0, "too_close_to_tell": 1}}, "r²SCAN against r²SCAN+rVV10": {"on_each_member's_sign": {"agree": 2, "disagree": 0}, "on_each_pair's_order": {"agree": 0, "disagree": 0, "too_close_to_tell": 1}, "mean_difference": 0.124, "mean_absolute_difference_as_percent_of_the_mean_size": 7.4, "mean_absolute_difference_in_changes_between_members_as_percent_of_their_mean_size": null}, "PBEsol against r²SCAN+rVV10": {"on_each_member's_sign": {"agree": 2, "disagree": 0}, "on_each_pair's_order": {"agree": 0, "disagree": 0, "too_close_to_tell": 1}, "mean_difference": 0.097, "mean_absolute_difference_as_percent_of_the_mean_size": 5.8, "mean_absolute_difference_in_changes_between_members_as_percent_of_their_mean_size": null}, "LDA against r²SCAN+rVV10": {"on_each_member's_sign": {"agree": 2, "disagree": 0}, "on_each_pair's_order": {"agree": 0, "disagree": 0, "too_close_to_tell": 1}, "mean_difference": -0.126, "mean_absolute_difference_as_percent_of_the_mean_size": 7.5, "mean_absolute_difference_in_changes_between_members_as_percent_of_their_mean_size": null}, "one-shot HSE06 against r²SCAN+rVV10": {"on_each_member's_sign": {"agree": 2, "disagree": 0}, "on_each_pair's_order": {"agree": 0, "disagree": 0, "too_close_to_tell": 1}, "mean_difference": 0.125, "mean_absolute_difference_as_percent_of_the_mean_size": 7.4, "mean_absolute_difference_in_changes_between_members_as_percent_of_their_mean_size": null}}}, {"quantity": "the segregation energy from the middle to the second layer, in eV for each atom of the first-named dopant", "methods_and_checks": ["Single points, in VASP unless another code is named, on r²SCAN+rVV10 structures that the learned potential PET-MAD searched, at 0 K with static nuclei. One-shot HSE06 is HSE06's energy and levels on r²SCAN+rVV10's orbitals, without self-consistency. Each member is in the lowest form that was found to keep its phase and its dopants' depth, and their sites in those needn't be alike. r²SCAN+rVV10's segregation energies, against 4 estimated from annealed surfaces (Y in ZrO2 and Al2O3, Ca in MgO and Mg in Al2O3): 143% off on average (our mark is 50%), and 3 are too large in size; 4 of 4 have the right sign. This missed our marks. Their trends across dopants, and the solution energies, are unchecked. A search with twice the effort, from another seed, found a lower form, by over 0.05 eV a cell, in 3 of 35 of the dopants' depths that keep their phase. The largest gain was 1.05 eV a cell, or 70% of their mean solution energy."], "members": [{"member": "ZrO2", "note": "Its record lists doubts. With the dopants in the middle, the bonds of a face's layer change by 0.31 Å, though the film passes our mark, so the values that count from it include that rearrangement.", "r²SCAN+rVV10": -0.668, "r²SCAN": -0.632, "PBEsol": -0.736, "LDA": -0.876, "one-shot HSE06": -0.758}, {"member": "Hf0.5Zr0.5O2", "note": "Its record lists doubts. With the dopants in the middle, the bonds of a face's layer change by 0.40 Å, though the film passes our mark, so the values that count from it include that rearrangement.", "r²SCAN+rVV10": -0.536, "r²SCAN": -0.472, "PBEsol": -0.593, "LDA": -0.736, "one-shot HSE06": -0.554}], "agreement": {"margin": 0.03, "all methods": {"on_each_member's_sign": {"agree": 2, "disagree": 0}, "on_each_pair's_order": {"agree": 1, "disagree": 0}}, "r²SCAN against r²SCAN+rVV10": {"on_each_member's_sign": {"agree": 2, "disagree": 0}, "on_each_pair's_order": {"agree": 1, "disagree": 0}, "mean_difference": 0.05, "mean_absolute_difference_as_percent_of_the_mean_size": 8.3, "mean_absolute_difference_in_changes_between_members_as_percent_of_their_mean_size": 21.2}, "PBEsol against r²SCAN+rVV10": {"on_each_member's_sign": {"agree": 2, "disagree": 0}, "on_each_pair's_order": {"agree": 1, "disagree": 0}, "mean_difference": -0.0625, "mean_absolute_difference_as_percent_of_the_mean_size": 10.4, "mean_absolute_difference_in_changes_between_members_as_percent_of_their_mean_size": 8.3}, "LDA against r²SCAN+rVV10": {"on_each_member's_sign": {"agree": 2, "disagree": 0}, "on_each_pair's_order": {"agree": 1, "disagree": 0}, "mean_difference": -0.204, "mean_absolute_difference_as_percent_of_the_mean_size": 33.9, "mean_absolute_difference_in_changes_between_members_as_percent_of_their_mean_size": 6.1}, "one-shot HSE06 against r²SCAN+rVV10": {"on_each_member's_sign": {"agree": 2, "disagree": 0}, "on_each_pair's_order": {"agree": 1, "disagree": 0}, "mean_difference": -0.054, "mean_absolute_difference_as_percent_of_the_mean_size": 9.0, "mean_absolute_difference_in_changes_between_members_as_percent_of_their_mean_size": 54.5}}}, {"quantity": "the segregation energy from the second to the top layer, in eV for each atom of the first-named dopant", "methods_and_checks": ["Single points, in VASP unless another code is named, on r²SCAN+rVV10 structures that the learned potential PET-MAD searched, at 0 K with static nuclei. One-shot HSE06 is HSE06's energy and levels on r²SCAN+rVV10's orbitals, without self-consistency. Each member is in the lowest form that was found to keep its phase and its dopants' depth, and their sites in those needn't be alike. r²SCAN+rVV10's segregation energies, against 4 estimated from annealed surfaces (Y in ZrO2 and Al2O3, Ca in MgO and Mg in Al2O3): 143% off on average (our mark is 50%), and 3 are too large in size; 4 of 4 have the right sign. This missed our marks. Their trends across dopants, and the solution energies, are unchecked. A search with twice the effort, from another seed, found a lower form, by over 0.05 eV a cell, in 3 of 35 of the dopants' depths that keep their phase. The largest gain was 1.05 eV a cell, or 70% of their mean solution energy."], "members": [{"member": "ZrO2", "note": "Its record lists doubts. With the dopants in the middle, the bonds of a face's layer change by 0.31 Å, though the film passes our mark, so the values that count from it include that rearrangement.", "r²SCAN+rVV10": -1.018, "r²SCAN": -0.943, "PBEsol": -0.875, "LDA": -0.981, "one-shot HSE06": -0.848}, {"member": "Hf0.5Zr0.5O2", "note": "Its record lists doubts. With the dopants in the middle, the bonds of a face's layer change by 0.40 Å, though the film passes our mark, so the values that count from it include that rearrangement.", "r²SCAN+rVV10": -1.14, "r²SCAN": -1.068, "PBEsol": -0.964, "LDA": -1.02, "one-shot HSE06": -0.952}], "agreement": {"margin": 0.03, "all methods": {"on_each_member's_sign": {"agree": 2, "disagree": 0}, "on_each_pair's_order": {"agree": 1, "disagree": 0}}, "r²SCAN against r²SCAN+rVV10": {"on_each_member's_sign": {"agree": 2, "disagree": 0}, "on_each_pair's_order": {"agree": 1, "disagree": 0}, "mean_difference": 0.0735, "mean_absolute_difference_as_percent_of_the_mean_size": 6.8, "mean_absolute_difference_in_changes_between_members_as_percent_of_their_mean_size": 2.5}, "PBEsol against r²SCAN+rVV10": {"on_each_member's_sign": {"agree": 2, "disagree": 0}, "on_each_pair's_order": {"agree": 1, "disagree": 0}, "mean_difference": 0.159, "mean_absolute_difference_as_percent_of_the_mean_size": 14.8, "mean_absolute_difference_in_changes_between_members_as_percent_of_their_mean_size": 27.0}, "LDA against r²SCAN+rVV10": {"on_each_member's_sign": {"agree": 2, "disagree": 0}, "on_each_pair's_order": {"agree": 1, "disagree": 0}, "mean_difference": 0.0785, "mean_absolute_difference_as_percent_of_the_mean_size": 7.3, "mean_absolute_difference_in_changes_between_members_as_percent_of_their_mean_size": 68.0}, "one-shot HSE06 against r²SCAN+rVV10": {"on_each_member's_sign": {"agree": 2, "disagree": 0}, "on_each_pair's_order": {"agree": 1, "disagree": 0}, "mean_difference": 0.179, "mean_absolute_difference_as_percent_of_the_mean_size": 16.6, "mean_absolute_difference_in_changes_between_members_as_percent_of_their_mean_size": 14.8}}}, {"quantity": "the solution energy in the middle, against the dopants' and the host's own compounds, in eV for each atom of the first-named dopant", "methods_and_checks": ["Single points, in VASP unless another code is named, on r²SCAN+rVV10 structures that the learned potential PET-MAD searched, at 0 K with static nuclei. One-shot HSE06 is HSE06's energy and levels on r²SCAN+rVV10's orbitals, without self-consistency. Each member is in the lowest form that was found to keep its phase and its dopants' depth, and their sites in those needn't be alike. r²SCAN+rVV10's segregation energies, against 4 estimated from annealed surfaces (Y in ZrO2 and Al2O3, Ca in MgO and Mg in Al2O3): 143% off on average (our mark is 50%), and 3 are too large in size; 4 of 4 have the right sign. This missed our marks. Their trends across dopants, and the solution energies, are unchecked. A search with twice the effort, from another seed, found a lower form, by over 0.05 eV a cell, in 3 of 35 of the dopants' depths that keep their phase. The largest gain was 1.05 eV a cell, or 70% of their mean solution energy."], "members": [{"member": "ZrO2", "note": "Its record lists doubts. With the dopants in the middle, the bonds of a face's layer change by 0.31 Å, though the film passes our mark, so the values that count from it include that rearrangement.", "r²SCAN+rVV10": 1.754, "r²SCAN": 1.669, "PBEsol": 1.546, "LDA": 1.659, "one-shot HSE06": 1.612}, {"member": "Hf0.5Zr0.5O2", "note": "Its record lists doubts. With the dopants in the middle, the bonds of a face's layer change by 0.40 Å, though the film passes our mark, so the values that count from it include that rearrangement.", "r²SCAN+rVV10": 1.605, "r²SCAN": 1.502, "PBEsol": 1.409, "LDA": 1.493, "one-shot HSE06": 1.423}], "agreement": {"margin": 0.03, "all methods": {"on_each_member's_sign": {"agree": 2, "disagree": 0}, "on_each_pair's_order": {"agree": 1, "disagree": 0}}, "r²SCAN against r²SCAN+rVV10": {"on_each_member's_sign": {"agree": 2, "disagree": 0}, "on_each_pair's_order": {"agree": 1, "disagree": 0}, "mean_difference": -0.094, "mean_absolute_difference_as_percent_of_the_mean_size": 5.6, "mean_absolute_difference_in_changes_between_members_as_percent_of_their_mean_size": 12.1}, "PBEsol against r²SCAN+rVV10": {"on_each_member's_sign": {"agree": 2, "disagree": 0}, "on_each_pair's_order": {"agree": 1, "disagree": 0}, "mean_difference": -0.202, "mean_absolute_difference_as_percent_of_the_mean_size": 12.0, "mean_absolute_difference_in_changes_between_members_as_percent_of_their_mean_size": 8.1}, "LDA against r²SCAN+rVV10": {"on_each_member's_sign": {"agree": 2, "disagree": 0}, "on_each_pair's_order": {"agree": 1, "disagree": 0}, "mean_difference": -0.103, "mean_absolute_difference_as_percent_of_the_mean_size": 6.2, "mean_absolute_difference_in_changes_between_members_as_percent_of_their_mean_size": 11.4}, "one-shot HSE06 against r²SCAN+rVV10": {"on_each_member's_sign": {"agree": 2, "disagree": 0}, "on_each_pair's_order": {"agree": 1, "disagree": 0}, "mean_difference": -0.162, "mean_absolute_difference_as_percent_of_the_mean_size": 9.6, "mean_absolute_difference_in_changes_between_members_as_percent_of_their_mean_size": 26.8}}}, {"quantity": "the solution energy in the top layer, against the dopants' and the host's own compounds, in eV for each atom of the first-named dopant", "methods_and_checks": ["Single points, in VASP unless another code is named, on r²SCAN+rVV10 structures that the learned potential PET-MAD searched, at 0 K with static nuclei. One-shot HSE06 is HSE06's energy and levels on r²SCAN+rVV10's orbitals, without self-consistency. Each member is in the lowest form that was found to keep its phase and its dopants' depth, and their sites in those needn't be alike. r²SCAN+rVV10's segregation energies, against 4 estimated from annealed surfaces (Y in ZrO2 and Al2O3, Ca in MgO and Mg in Al2O3): 143% off on average (our mark is 50%), and 3 are too large in size; 4 of 4 have the right sign. This missed our marks. Their trends across dopants, and the solution energies, are unchecked. A search with twice the effort, from another seed, found a lower form, by over 0.05 eV a cell, in 3 of 35 of the dopants' depths that keep their phase. The largest gain was 1.05 eV a cell, or 70% of their mean solution energy."], "members": [{"member": "ZrO2", "note": "Its record lists doubts. With the dopants in the middle, the bonds of a face's layer change by 0.31 Å, though the film passes our mark, so the values that count from it include that rearrangement.", "r²SCAN+rVV10": 0.068, "r²SCAN": 0.094, "PBEsol": -0.065, "LDA": -0.198, "one-shot HSE06": 0.006}, {"member": "Hf0.5Zr0.5O2", "note": "Its record lists doubts. With the dopants in the middle, the bonds of a face's layer change by 0.40 Å, though the film passes our mark, so the values that count from it include that rearrangement.", "r²SCAN+rVV10": -0.071, "r²SCAN": -0.038, "PBEsol": -0.148, "LDA": -0.264, "one-shot HSE06": -0.083}], "agreement": {"margin": 0.03, "all methods": {"on_each_member's_sign": {"agree": 1, "disagree": 1}, "on_each_pair's_order": {"agree": 1, "disagree": 0}}, "r²SCAN against r²SCAN+rVV10": {"on_each_member's_sign": {"agree": 2, "disagree": 0}, "on_each_pair's_order": {"agree": 1, "disagree": 0}, "mean_difference": 0.0295, "mean_absolute_difference_as_percent_of_the_mean_size": 42.4, "mean_absolute_difference_in_changes_between_members_as_percent_of_their_mean_size": 5.0}, "PBEsol against r²SCAN+rVV10": {"on_each_member's_sign": {"agree": 1, "disagree": 1}, "on_each_pair's_order": {"agree": 1, "disagree": 0}, "mean_difference": -0.105, "mean_absolute_difference_as_percent_of_the_mean_size": 151.1, "mean_absolute_difference_in_changes_between_members_as_percent_of_their_mean_size": 40.3}, "LDA against r²SCAN+rVV10": {"on_each_member's_sign": {"agree": 1, "disagree": 1}, "on_each_pair's_order": {"agree": 1, "disagree": 0}, "mean_difference": -0.23, "mean_absolute_difference_as_percent_of_the_mean_size": 330.2, "mean_absolute_difference_in_changes_between_members_as_percent_of_their_mean_size": 52.5}, "one-shot HSE06 against r²SCAN+rVV10": {"on_each_member's_sign": {"agree": 1, "disagree": 0, "too_close_to_tell": 1}, "on_each_pair's_order": {"agree": 1, "disagree": 0}, "mean_difference": -0.037, "mean_absolute_difference_as_percent_of_the_mean_size": 53.2, "mean_absolute_difference_in_changes_between_members_as_percent_of_their_mean_size": 36.0}}}, {"quantity": "the change in the top's vacuum level over the bottom's, with the dopants in the top layer, in eV", "methods_and_checks": ["Single points, in VASP unless another code is named, on r²SCAN+rVV10 structures that the learned potential PET-MAD searched, at 0 K with static nuclei. One-shot HSE06 is HSE06's energy and levels on r²SCAN+rVV10's orbitals, without self-consistency. Each member is in the lowest form that was found to keep its phase and its dopants' depth, and their sites in those needn't be alike. It hasn't been checked against measurements. A search with twice the effort, from another seed, found a lower form, by over 0.05 eV a cell, in 3 of 35 of the dopants' depths that keep their phase. The largest gain was 1.05 eV a cell, or 70% of their mean solution energy. A doped film often has several nearly tied forms, and which is lowest can change the vacuum's step by 1 eV, or as much as its whole size."], "members": [{"member": "ZrO2", "note": "Its record lists doubts. With the dopants in the middle, the bonds of a face's layer change by 0.31 Å, though the film passes our mark, so the values that count from it include that rearrangement.", "r²SCAN+rVV10": 0.06, "r²SCAN": 0.06, "PBEsol": 0.05, "LDA": 0.05}, {"member": "Hf0.5Zr0.5O2", "note": "Its record lists doubts. With the dopants in the middle, the bonds of a face's layer change by 0.40 Å, though the film passes our mark, so the values that count from it include that rearrangement.", "r²SCAN+rVV10": 0.0, "r²SCAN": 0.0, "PBEsol": -0.01, "LDA": 0.0}], "agreement": {"margin": 0.05, "all methods": {"on_each_member's_sign": {"agree": 0, "disagree": 0, "too_close_to_tell": 2}, "on_each_pair's_order": {"agree": 0, "disagree": 0, "too_close_to_tell": 1}}, "r²SCAN against r²SCAN+rVV10": {"on_each_member's_sign": {"agree": 1, "disagree": 0, "too_close_to_tell": 1}, "on_each_pair's_order": {"agree": 1, "disagree": 0}, "mean_difference": 0.0, "mean_absolute_difference_as_percent_of_the_mean_size": null, "mean_absolute_difference_in_changes_between_members_as_percent_of_their_mean_size": 0.0}, "PBEsol against r²SCAN+rVV10": {"on_each_member's_sign": {"agree": 0, "disagree": 0, "too_close_to_tell": 2}, "on_each_pair's_order": {"agree": 1, "disagree": 0}, "mean_difference": -0.01, "mean_absolute_difference_as_percent_of_the_mean_size": null, "mean_absolute_difference_in_changes_between_members_as_percent_of_their_mean_size": 0.0}, "LDA against r²SCAN+rVV10": {"on_each_member's_sign": {"agree": 0, "disagree": 0, "too_close_to_tell": 2}, "on_each_pair's_order": {"agree": 0, "disagree": 0, "too_close_to_tell": 1}, "mean_difference": -0.005, "mean_absolute_difference_as_percent_of_the_mean_size": null, "mean_absolute_difference_in_changes_between_members_as_percent_of_their_mean_size": 16.7}}}]}